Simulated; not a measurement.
{"formula": "Ni5PtZn2", "space_group": "Cmmm", "property": "orbital make-up of the electronic states", "method": {"name": "r²SCAN, with Löwdin's projections of the states", "program": "our DFT code", "known_error": "In our tests on 61 crystals, our DFT code and VASP agreed within 0.05 eV on a centre and 1 point on a share nine times in ten, but another choice of orbitals often changes a share by 10 to 60% of itself, and typically moves a centre by 0.1 eV, or by 0.3 for an early metal's d and 0.7 for a metal's p."}, "notes": ["Our DFT code projects the states on free atoms' orbitals, made orthogonal by Löwdin's method, and our own script averages over energy, so counts and shares are approximate.", "A shell's centre is the mean energy of the middle 80% of its filled states, over all its element's atoms, and its marks are the means around their 10% and 90% points. Its count includes its share of the bonds, so a formally empty shell has one too.", "In our tests against measurement (in arXiv:1505.05245 and arXiv:2007.11150), r²SCAN put the d states of Zn and Cd 1.6 to 3.2 eV too high.", "Energies are from the Fermi level, and states are counted down to −12 eV, or −17 for Zn 3d. A shell may have gaps between its marks, so its centre is a mean and needn't be a level. Weight in a distant band can pull a mark far out, and the centre too.", "Densities of states are of both spins, and are converged to about 5%, except beside narrow peaks and in dips. Those at the Fermi level are averaged over about 0.1 eV, so beside a steep edge they take in its tail.", "The rest of the states lies in shells that aren't named, such as most elements' outer s, or in no orbital, as between the atoms. Most metals' empty p shells aren't projected on, so their neighbours' counts and shares take in part of that weight.", "These states are calculated without spin–orbit coupling, which would split Pt 5d.", "The remaining notes are on the crystal's structure and ground state.", "r²SCAN can give a metal moments that are too large, or that the real one lacks, and can choose the wrong order."], "structure": {"cell": {"a": 7.201, "b": 7.318, "c": 3.565}, "sites": [["Ni", "2a", 0, 0, 0], ["Ni", "4e", 0.25, 0.25, 0], ["Ni", "4j", 0, 0.242, 0.5], ["Pt", "2b", 0.5, 0, 0], ["Zn", "4h", 0.2419, 0, 0.5]], "relaxed_in": "r²SCAN", "starting_structure": "a calculated one from the Alexandria database"}, "values": {"filled_shells": {"Ni 3d": {"electrons_per_atom": 8.9, "centre_eV": -1.8, "lower_mark_eV": -3.7, "upper_mark_eV": -0.6}, "Pt 5d": {"electrons_per_atom": 9.2, "centre_eV": -3.74, "lower_mark_eV": -6.0, "upper_mark_eV": -1.1}, "Zn 3d": {"electrons_per_atom": 10.0, "centre_eV": -7.27, "lower_mark_eV": -7.5, "upper_mark_eV": -6.3}}, "states_at_the_fermi_level_per_eV_per_atom": 0.63, "mean_states_per_eV_per_atom_in_ranges_from_the_fermi_level": {"−1.5 to 0 eV": 1.93, "−0.3 to 0 eV": 0.7, "0 to 0.3 eV": 0.62, "0 to 1.5 eV": 0.43}, "shares_at_the_fermi_level_percent": {"Ni 3d": 70, "Pt 5d": 6, "Zn 3d": 1, "the rest": 22}, "states_at_the_fermi_level_per_eV_per_atom_of_its_element": {"Ni 3d": 0.71, "Pt 5d": 0.32, "Zn 3d": 0.021}}, "ground_state": {"method": "r²SCAN", "program": "our DFT code", "energy_above_hull_meV_per_atom": 55, "magnetic_order": "ferromagnetic"}, "notes_on_the_results": {"notes": ["Within 1.5 eV of the Fermi level the density of states, per eV and atom and averaged over about 0.1 eV, is highest (2.76) at −1.35 eV. It stays above half of that from −1.83 to −0.38 eV, which reaches beyond those 1.5 eV. Within 1.5 eV of the Fermi level it is lowest (0.20) at +1.10 eV."]}, "run_times": {"this_property": ["Our DFT code, r²SCAN single point with density of states (8 atoms, 490 k-points, 3,042-point k-mesh for the density of states, spin-polarised): 53 s on 16 vCPUs (AMD EPYC)."]}}